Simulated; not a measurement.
{"formula": "C10H8BrNO3", "space_group": "P2_1", "property": "refractive index and optical absorption", "method": {"name": "r²SCAN+rVV10 by independent particles, moved to HSE06's gap, without excitons, local fields, phonons or spin–orbit coupling", "program": "dft", "known_error": "In our tests on three crystals of molecules or rare-gas atoms the refractive index was 6 to 9% too high, partly because their relaxed cells are denser than the measured ones."}, "notes": ["Local fields, which are strong in a molecule or a molecular ion, would lower the index most along its bonds, and can halve the birefringence, though they hardly changed a carbonate's.", "The onsets rest on HSE06's gap, which is too narrow in such crystals, and leave out excitons, which lower a real edge and so take back much of that error, or reverse it. In our two tests, that gap lay 0.3 and 0.4 eV above the measured edge of absorption.", "Coordinates of k are in the reciprocal axes of the conventional cell.", "The remaining notes are on the crystal's structure and ground state.", "In a crystal of molecules, the gap in r²SCAN+rVV10 was typically 35 to 45% narrower than by G₀W₀ in our tests."], "values": {"refractive_index_at_long_wavelengths": 1.83, "electronic_permittivity": 3.35, "refractive_index_at_589_nm": 1.89, "refractive_index_at_589_nm_by_polarisation": {"nearly perpendicular to the bc plane": 1.61, "at 3° from c": 1.91, "along b": 2.12}, "birefringence_at_long_wavelengths": 0.435, "birefringence_at_589_nm": 0.51, "abbe_number": 17, "onset_of_direct_absorption_at_1_per_μm_eV": 3.87, "onset_above_band_gap_eV": 0.1, "onset_of_direct_absorption_at_10_per_μm_eV": 4.08, "direct_absorption_at_589_nm_per_μm": 0, "efficiency_of_an_ideal_solar_cell_0.5_μm_thick_by_direct_absorption_percent": 0.1}, "structure": {"cell": {"a": 6.973, "b": 6.855, "c": 9.949, "beta": 97.09}, "sites": [["C", "2a", 0.1453, 0, 0.3534], ["C", "2a", 0.178, 0.9344, 0.588], ["C", "2a", 0.1795, 0.8116, 0.3232], ["C", "2a", 0.2222, 0.0581, 0.9507], ["C", "2a", 0.2317, 0.0499, 0.7143], ["C", "2a", 0.2586, 0.6785, 0.4272], ["C", "2a", 0.2888, 0.2476, 0.9555], ["C", "2a", 0.302, 0.2387, 0.7186], ["C", "2a", 0.3156, 0.7696, 0.5642], ["C", "2a", 0.3335, 0.3413, 0.8396], ["H", "2a", 0.0329, 0.8742, 0.5912], ["H", "2a", 0.0979, 0.1101, 0.2781], ["H", "2a", 0.1533, 0.7618, 0.2193], ["H", "2a", 0.1877, 0.9756, 0.0369], ["H", "2a", 0.3126, 0.6615, 0.6441], ["H", "2a", 0.3256, 0.3071, 0.6237], ["H", "2a", 0.3833, 0.491, 0.8436], ["H", "2a", 0.4637, 0.8247, 0.5671], ["O", "2a", 0.1444, 0.7792, 0.8293], ["O", "2a", 0.1608, 0.0742, 0.4779], ["O", "2a", 0.2888, 0.5044, 0.4067], ["N", "2a", 0.198, 0.9585, 0.8314], ["Br", "2a", 0.3142, 0.3751, 0.125]], "relaxed_in": "r²SCAN+rVV10", "starting_structure": "a measured one from the Crystallography Open Database"}, "ground_state": {"method": "r²SCAN+rVV10", "program": "dft", "energy_above_hull_meV_per_atom": 392, "magnetic_order": "none"}, "notes_on_the_results": {"notes": ["Every transition is moved up by 0.89 eV, which makes the least direct gap 3.87 eV, as in HSE06. The band gap in HSE06 is 3.77 eV, and without phonons nothing is absorbed between the two.", "The transition across r²SCAN+rVV10's least direct gap, at a point near k = (0.17, 0, −0.14), is weak: its Kane energy 2|p|²/m is 0.08 eV, as a mean over polarisations. No transition at that point up to 3.0 eV higher has a mean Kane energy of 1 eV.", "Some polarisation reaches 1 per μm at 3.87 eV, and at 4.08 eV all of them do, a spread of 0.21 eV. The first polarisation lies along b and the last perpendicular to the bc plane, 90° apart.", "Up to 11 eV, the mean ε₂, smoothed by 0.1 eV, has 6 peaks, of which the lowest in energy and the most prominent are 4.7 at 5.0 eV, 2.0 at 5.9 eV, 1.3 at 8.8 eV and 2.7 at 10.0 eV."]}, "run_times": {"this_property": ["HSE06 single point with band energies (46 atoms, 24 k-points, bands at 5 k-points): 40 s on 16 vCPUs (AMD EPYC).", "r²SCAN+rVV10 single point with independent-particle optics (46 atoms, 36 k-points, 18-point k-mesh for the optics, 191 bands, k·p interpolation between the k-points): 31 s on 16 vCPUs (AMD EPYC).", "r²SCAN+rVV10 single point with independent-particle optics (46 atoms, 36 k-points, 1 k-point for the optics, 65 empty bands): 32 s on 16 vCPUs (AMD EPYC).", "Together these used 27 vCPU-minutes."]}}